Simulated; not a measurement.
{"fragment": "CH2NH2", "formula": "CH4N", "face": "Al₃Sc(111)", "about": "Part of a network of reactions for the thermal atomic layer deposition of Al3Sc on itself. The slab was cut from the crystal at rev-vdW-DF2's lattice (a = 4.094 Å), and is 7.3 Å thick, with its lowest 50% of atoms held and Al and Sc outermost. In rev-vdW-DF2 it had the lowest surface energy of 9 endings of 5 low-index faces that aren't polar, each in its smallest cell, at chemical potentials midway between those of the film's equilibria with its two neighbouring solids. In rev-vdW-DF2's tests of this slab with Cl, CO and an adatom, a finer k-mesh than the energies' moved an energy of adsorption by up to 0.03 eV (2.3%), a wider cell (where the site was the same) by 0.04 eV (2.8%), and more held layers by 0.11 eV (7.6%), where the percentages are of those energies' mean size.", "method": "Plane-wave PAW DFT. rev-vdW-DF2 made the structures and vibrations, from starts that learned potentials proposed, and r²SCAN+rVV10, optB88-vdW and RPBE are single points on those structures. optB88-vdW is close kin to rev-vdW-DF2, so their agreement shows little, and RPBE has no dispersion, so it binds large fragments too weakly. A star marks what is adsorbed. Each fragment is alone in its cell on a clean face, where a film that grows is crowded and rough. Energies are electronic, with no zero-point energy unless they say so. The slab is Al48Sc16, with its lowest 32 atoms held, in a cell of 1.16 nm² by 22.5 Å, with a dipole correction. Its k-mesh is 2×2 shifted for structures and 3×3 shifted for energies, which are extrapolated from a Gaussian smearing of 0.2 eV. Each energy had a search for lower electronic states. rev-vdW-DF2's also tested for a magnet, and the other methods have spin only where it found one. Free molecules and solids were relaxed in rev-vdW-DF2 too, in cells and meshes of their own, and each method has one cutoff for them and the slab. Atoms count as bonded within 1.22 times the sum of their covalent radii plus 0.1 Å, and hollows of different stacking aren't told apart. Wavenumbers are with the slab held still, so by the reduced mass the stretch of a bond to one of its atoms is too low, by up to about half where that atom is much the lighter.", "search": "The learned potential PET-MAD relaxed 40 starts, which were made by docking it at random sites. It then tried 16 changes to the lowest. Another learned potential relaxed 96 more starts. DFT relaxed 2 of the proposed structures.", "known_errors": ["Against 9 binding energies of H, O and small molecules on Ru, Rh and Ir, derived from measurements, the mean absolute error was 0.33 eV (29% of the mean size) in rev-vdW-DF2, 0.49 (43%) in r²SCAN+rVV10, 0.33 (29%) in optB88-vdW and 0.29 (25%) in RPBE. In rev-vdW-DF2, all of them were too strong. RPBE's error is mostly that of NH₃ and two alkanes, which it binds too weakly or not at all. In rev-vdW-DF2, 7 differences between them of over 0.2 eV (0.61 on average) were 25% off, and 100% had the right sign. So rev-vdW-DF2 missed our pass mark (0.2 eV and 25%, with differences under 50% off and 85% right in sign). Trends between faces are barely tested. No measured case had a halogen, a precursor or a large ligand, or was on Mo or a compound.", "A random 75 early fragments were searched again, about three times as hard and from another seed. In rev-vdW-DF2 that found a state over 0.1 eV lower (3% of a mean formation energy) in 6 of them, by at most 0.8 eV. The larger ones among them had had about 50 to 65 starts on PET-MAD, where later ones have 112."], "formation_energy_eV": {"reaction": "CH4(g) + NH3(g) → CH2NH2* + 1.5 H2(g)", "rev-vdW-DF2": 0.45, "r²SCAN+rVV10": 0.51, "optB88-vdW": 0.42, "RPBE": 1.21, "range": "0.79 eV, 122% of their mean size (0.09 eV without RPBE)", "signs": "agree"}, "in_rev-vdW-DF2": {"bonded": "C to 1 Al and 1 Sc; N to 1 Sc", "bonds_to_the_slab_Å": {"C1–Al(s)": [2.16], "C1–Sc(s)": [2.65], "N4–Sc(s)": [2.23]}, "own_bonds_Å": {"C1–H2": 1.1, "C1–H3": 1.1, "C1–N4": 1.49, "N4–H5": 1.02, "N4–H6": 1.02}, "bader_charge_e": -0.65, "bader_charges_e": {"C1": -0.34, "H2": 0.01, "H3": 0.02, "N4": -1.09, "H5": 0.38, "H6": 0.38}, "work_function_eV": {"clean": 4.43, "with_it": 3.78}, "d_band_centre_of_the_bonded_atoms_when_clean_eV": 1.95, "largest_move_of_a_slab_atom_Å": 0.21, "wavenumbers_cm-1": "96 127 150 329 374 407 591 835 984 1003 1108 1271 1389 1554 2925 2989 3385 3472", "poses_and_their_eV_above_it_on_the_structures_mesh": [["C to 1 Al and 1 Sc; N to 1 Sc", 0.0], ["C to 1 Al and 1 Sc; H to 1 Sc; N to 1 Al", 0.24]], "structure_Å": "C1 0.00 0.00 1.92; H2 1.02 -0.15 2.32; H3 -0.45 0.87 2.43; N4 -0.82 -1.21 2.19; H5 -1.69 -1.00 2.68; H6 -0.31 -1.93 2.71; Sc(s) -1.01 -1.50 -0.01; Al(s) 0.39 0.99 0.04"}, "run_times": ["a search for a fragment's poses with the learned potential PET-MAD (70 atoms): 168 s on 16 vCPUs (AMD EPYC).", "relaxations with a learned potential, and not DFT (70 atoms): 17 s on one shared H100.", "rev-vdW-DF2 relaxation of a slab, 3 runs (64 to 70 atoms): 17 to 82 s each on 16 vCPUs (AMD EPYC).", "rev-vdW-DF2 single point on a slab, with a search for lower electronic states, 3 runs (64 to 70 atoms): 12 to 228 s each on 16 vCPUs (AMD EPYC).", "r²SCAN+rVV10 single point on a slab, with a search for lower electronic states, 2 runs (64 to 70 atoms): 69 to 111 s each on 16 vCPUs (AMD EPYC).", "optB88-vdW single point on a slab, with a search for lower electronic states, 2 runs (64 to 70 atoms): 29 to 36 s each on 16 vCPUs (AMD EPYC).", "RPBE single point on a slab, with a search for lower electronic states, 2 runs (64 to 70 atoms): 23 to 25 s each on 16 vCPUs (AMD EPYC).", "rev-vdW-DF2 force constants of an adsorbate by finite differences in the DFT code (70 atoms): 429 s on 16 vCPUs (AMD EPYC)."]}